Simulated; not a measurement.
{"subject": "A step of wet etching: the Ge–H bond of Ge(GeH₃)₂(SiH₃)–H, attacked in water by HF, with 3 further water molecules", "context": "The cluster is a free molecule that stands for one site of SiGe, with no lattice to hold it. The etchant is met in dilute HF. Clusters and etchants are crossed systematically, so this needn't be a workable etch, and one step's rate isn't a film's etch rate.", "cluster_smiles": "[SiH3][Ge:1]([GeH3])([GeH3])[H:2]", "etchant_smiles": "[FH:3]", "numbered_atoms": "1 is the centre, 2 leaves it, and 3 or an atom like it attacks. Protons on N, O, S and halogens are free to move, so the names are of the starting forms.", "total_charge": 0, "method": {"search": "A learned potential (OrbMol-v2), with a correction for the solvent that we fitted to DFT, searched at random for the complexes, intermediates and saddles, with protons passing directly or by way of the other molecules. It kept only paths on which the named etchant breaks the named bond, though a water may bind the centre too, and which leave the cluster's other bonds whole. So an attack by another of the molecules, on another bond or on a capping group may be faster. Most of that search ran on a quicker network that we taught to copy the potential, which then refined the lowest. All structures are closed shells, so no path by way of radicals, or of the solid's own electrons and holes, was searched.", "structures_and_vibrations": "B3LYP-D4 in PySCF, in a C-PCM continuum of water with SMD's radii (but at least 2 Å for metals), then converged the lowest candidates, followed each saddle downhill to both its ends by relaxations in short steps, and gave the vibrations, by differences of its forces. Its basis is def2-SVP on H to F, and def2-TZVP on heavier atoms without the main groups' f functions, with diffuse functions on N, chalcogens and halogens. Every structure, vibration and energy here is from DFT or beyond. ", "energies": "Final energies are single points by PySCF, in the def2-TZVPD basis with density fitting, in SMD's continuum of water at 25 °C, with SMD18's radii for Br and I and at least 2 Å for each metal. Elements past Kr have def2's scalar-relativistic core potentials, and there is no other relativity, no spin–orbit coupling and no counterpoise correction. The second continuum is C-PCM, with 1.2 times the van der Waals radii (1.32 Å for H, and at least 2.4 Å for metals) and no surface tensions. The values in a vacuum are on the same structures. There most ions with two or more negative charges don't bind their last electrons, which only the basis holds in. CCSD(T) is a composite estimate of its basis limit in a vacuum, with ωB97M-V's solvation energy added: Hartree–Fock in quadruple zeta, MP2's correlation extrapolated from triple and quadruple zeta (both by PySCF), and Psi4's DLPNO-CCSD(T) less its local MP2 in triple zeta, with its normal cut-offs, but for a tight one on pairs and looser ones on triples. The bases are jun-cc-pV(n+d)Z for H, B to F and Al to Cl, cc-pwCVnZ for the d block, and aug-cc-pwCVnZ less its highest diffuse shell for the heavier p block, with core potentials from Cu on. The d block's outer cores and the heavier p block's d shells are correlated, and other cores are frozen. On 14 small reactions of ours, the local approximation was 0.014 eV (0.6% of their mean size) from canonical CCSD(T) on average, and at most 0.04 eV (3%), and bound every complex a little too weakly.", "charges_and_bond_orders": "Charges, Wiberg's bond orders (both in intrinsic atomic orbitals) and frontier levels are ωB97M-V's in SMD. Atoms are numbered by their lines in that point's own structure, and angles are in degrees.", "free_energies": "A free energy adds to each method's energy the zero-point and thermal terms of a rigid rotor and harmonic oscillator, with Grimme's free-rotor entropy for soft modes, at 1 mol/L. Each state is the lowest arrangement that was found for it, with no symmetry number or entropy of conformers, so values are for one bond. Changes of conformer and of hydrogen bonds, the moves of protons away from an intermediate's centre or within the reactants' and products' complexes, and a metal's uptake of water are all taken to be fast.", "barriers_and_rates": "The barrier is the largest rise in free energy along the path, from the separate reactants, their complex, or any intermediate that is reached before that rise's top. B3LYP-D4, with estimated thermal terms, judges which minima off the path are so reached. But where such a minimum seemed deep enough to raise the barrier, and its way in lay within about 30 kJ/mol of that top, ωB97M-V at 25 °C settles it for all methods. Every method's barrier is along the path that is lowest by ωB97M-V, which needn't be its own lowest. Rates are Eyring's, with no tunnelling or recrossing. The continuum is that of pure water at 25 °C at every temperature, which is a rough stand-in for a hot or concentrated bath, and its own entropy is counted in the energy. Bringing molecules together costs a gas's entropy here, so a barrier from the separate reactants probably grows too fast with temperature, by roughly 15 kJ/mol in 100 K, and these rates give no reliable activation energy."}, "known_errors": "These calculations missed their check against measurements, in every method. On 31 measured rates of molecules in water, ωB97M-V's barriers are 13 kJ/mol (17%) off on average, which is over a hundredfold in rate. It orders 49 of 53 clearly different pairs of molecules' rates rightly, but its differences are about as far off as the measured ones are large. Against 19 etch rates of Si, Ge and their compounds, each taken as one site's barrier, it's 27 kJ/mol (30%) off, and orders only 16 of 21 clear pairs rightly, so it doesn't predict selectivities. Its 22 activation energies are 30 kJ/mol (51%) too low on average. No molecule tested an oxidation, fluoride's attack on Si, or any bond of Si or Ge but Si–O, and nothing tested HfO₂, ZrO₂, a low-k film or any III–V compound but AlN. For bonds of Ge, ωB97M-V rightly makes SiGe slower than Si in TMAH, but with a barrier 40 kJ/mol (46%) too high. That of Ge in H₂O₂ is 57 (83%) too high, which wrongly makes it slower than Si there, though it really etches far faster. In our own tests, three new searches in place of the one, with an earlier and less thorough way of following them up, moved 102 barriers by 4 kJ/mol (6%) on average, 13 of them by over 10, and by at most 26. Converging and vibrating the structures again in a triple-zeta basis on every atom moved 21 smaller cases' barriers by 1.2 kJ/mol (1.4%) on average, and by at most 4. The forces leave out the grid's response. Adding it, on a finer grid, moved 34 structures' free energies by 0.3 kJ/mol on average (0.4% of a typical barrier), and by at most 3.", "separate_reactants": {"about": "The zero of every level is the cluster alone at 1 mol/L, and the etchant together with its waters at 1 mol/L, each in the continuum.", "cluster": {"centre": "Ge2", "centre's_charge": -0.03, "centre's_neighbours": [{"atoms": "Ge2–H8", "group": "H, which leaves", "length_ang": 1.548, "bond_order": 0.96, "charge": -0.06}, {"atoms": "Ge2–Si1", "group": "SiH₃", "length_ang": 2.389, "bond_order": 1.0, "charge": 0.44, "angle_from_the_leaving_atom": 109}, {"atoms": "Ge2–Ge3", "group": "GeH₃", "length_ang": 2.439, "bond_order": 0.99, "charge": 0.28, "angle_from_the_leaving_atom": 109}, {"atoms": "Ge2–Ge4", "group": "GeH₃", "length_ang": 2.439, "bond_order": 0.99, "charge": 0.28, "angle_from_the_leaving_atom": 109}], "highest_filled_eV": -9.323, "lowest_empty_eV": 1.135}, "etchant_with_its_waters": {"molecules": "HF + 3 H₂O", "highest_filled_eV": -11.694}}, "mechanism": "direct: no adduct of the new group was found to lie on the path", "lowest_path_found": [{"point": "the reactants' complex", "molecules": "Ge₃SiH₁₀ + HF + 3 H₂O", "free_energy_at_25_C_kJ_per_mol": {"ωB97M-V": 28.0, "PBE0-D3(BJ)": 26.9, "r²SCAN-D4": 27.9, "LC-ωPBE-D3(BJ)": 26.5, "ωB97M-V in C-PCM": 44.4}, "energy_without_thermal_terms_by_ωB97M-V_kJ_per_mol": -24.8, "centre": "Ge2", "centre's_charge": -0.03, "centre's_neighbours": [{"atoms": "Ge2–H5", "group": "H, which leaves", "length_ang": 1.544, "bond_order": 0.96, "charge": -0.06}, {"atoms": "Ge2–Si1", "group": "SiH₃", "length_ang": 2.39, "bond_order": 0.99, "charge": 0.45, "angle_from_the_leaving_atom": 109}, {"atoms": "Ge2–Ge3", "group": "GeH₃", "length_ang": 2.439, "bond_order": 0.99, "charge": 0.28, "angle_from_the_leaving_atom": 109}, {"atoms": "Ge2–Ge4", "group": "GeH₃", "length_ang": 2.44, "bond_order": 0.99, "charge": 0.28, "angle_from_the_leaving_atom": 109}]}, {"point": "saddle 1", "what": "Between the two ends of its descents, Ge2–F6 forms, Ge2–H5 breaks and H20 moves from O7 to H5.", "unstable_mode_per_cm": "1084i", "that_mode_mostly_changes": ["O7–H20", "H5–H20"], "free_energy_at_25_C_kJ_per_mol": {"ωB97M-V": 147.4, "PBE0-D3(BJ)": 143.8, "r²SCAN-D4": 133.2, "LC-ωPBE-D3(BJ)": 149.3, "ωB97M-V in C-PCM": 172.6}, "energy_without_thermal_terms_by_ωB97M-V_kJ_per_mol": 107.4, "centre": "Ge2", "centre's_charge": 0.23, "centre's_neighbours": [{"atoms": "Ge2–H5", "group": "H, which leaves", "length_ang": 1.784, "bond_order": 0.46, "charge": -0.22}, {"atoms": "Ge2–Si1", "group": "SiH₃", "length_ang": 2.387, "bond_order": 0.96, "charge": 0.47, "angle_from_the_leaving_atom": 92}, {"atoms": "Ge2–Ge3", "group": "GeH₃", "length_ang": 2.436, "bond_order": 0.97, "charge": 0.29, "angle_from_the_leaving_atom": 94}, {"atoms": "Ge2–Ge4", "group": "GeH₃", "length_ang": 2.438, "bond_order": 0.97, "charge": 0.29, "angle_from_the_leaving_atom": 94}, {"atoms": "Ge2–F6", "group": "F", "length_ang": 2.131, "bond_order": 0.25, "charge": -0.69, "hydrogen_bonds_accepted": 1, "angle_from_the_leaving_atom": 176}], "other_changing_bonds": [{"atoms": "H5–H20", "length_ang": 1.026, "bond_order": 0.36}, {"atoms": "O7–H20", "length_ang": 1.21, "bond_order": 0.43}], "other_imaginary_modes_counted_as_real_per_cm": ["16i"]}, {"point": "the products' complex", "molecules": "Ge₃SiH₉F + H₂ + 3 H₂O", "free_energy_at_25_C_kJ_per_mol": {"ωB97M-V": 20.7, "PBE0-D3(BJ)": 33.5, "r²SCAN-D4": 24.9, "LC-ωPBE-D3(BJ)": 29.1, "ωB97M-V in C-PCM": 38.8}, "energy_without_thermal_terms_by_ωB97M-V_kJ_per_mol": -3.9, "centre": "Ge2", "centre's_charge": 0.43, "centre's_neighbours": [{"atoms": "Ge2–H5", "group": "H₂, which leaves", "length_ang": 4.259, "bond_order": 0, "charge": 0.0}, {"atoms": "Ge2–Si1", "group": "SiH₃", "length_ang": 2.403, "bond_order": 0.97, "charge": 0.45}, {"atoms": "Ge2–Ge3", "group": "GeH₃", "length_ang": 2.448, "bond_order": 0.96, "charge": 0.29}, {"atoms": "Ge2–Ge4", "group": "GeH₃", "length_ang": 2.448, "bond_order": 0.96, "charge": 0.29}, {"atoms": "Ge2–F6", "group": "F", "length_ang": 1.865, "bond_order": 0.53, "charge": -0.57, "hydrogen_bonds_accepted": 2}], "imaginary_modes_counted_as_real_per_cm": ["25i"]}], "barrier": {"at_25_C_kJ_per_mol": {"ωB97M-V": 147.4, "PBE0-D3(BJ)": 143.8, "r²SCAN-D4": 133.2, "LC-ωPBE-D3(BJ)": 149.3, "ωB97M-V in C-PCM": 172.6}, "range_over_the_methods_kJ_per_mol": 39.4, "that_range_as_percent_of_ωB97M-V's_barrier": 27, "by_ωB97M-V_it_runs": "from the separate reactants to saddle 1", "its_parts_by_ωB97M-V_kJ_per_mol": {"energy_in_a_vacuum": 186.6, "the_continuum": -79.2, "zero_point_energy": -7.2, "thermal_enthalpy": 3.9, "minus_T_times_entropy": 43.4}, "the_same_rise_by_the_structures'_B3LYP-D4_kJ_per_mol": 144.9}, "rates": [{"celsius": 25, "barrier_by_ωB97M-V_kJ_per_mol": 147.4, "log10_of_the_rate_per_second_with_1_mol_per_L_of_etchant": {"ωB97M-V": -13.0, "PBE0-D3(BJ)": -12.4, "r²SCAN-D4": -10.5, "LC-ωPBE-D3(BJ)": -13.4, "ωB97M-V in C-PCM": -17.4}, "log10_of_the_dilute_rate_constant_from_the_separate_reactants_by_ωB97M-V_L_per_mol_s": -13.0}, {"celsius": 80, "barrier_by_ωB97M-V_kJ_per_mol": 156.1, "log10_of_the_rate_per_second_with_1_mol_per_L_of_etchant": {"ωB97M-V": -10.2, "PBE0-D3(BJ)": -9.7, "r²SCAN-D4": -8.1, "LC-ωPBE-D3(BJ)": -10.5, "ωB97M-V in C-PCM": -13.9}}], "net_reaction": {"about": "That bond's reaction with the neutral reagent, between separate molecules in the continuum with no explicit water, each at 1 mol/L but for water, which is pure. Against eight measured equilibria, ωB97M-V's net reactions are 28 kJ/mol (109%) too favourable for the four in which HF replaces a borate's OH, and 6 (47%) off on average for the rest. Against the NBS tables (Wagman et al., J. Phys. Chem. Ref. Data 11, Suppl. 2, 1982), ωB97M-V in SMD hydrates a lone HF 14 kJ/mol (43%) too weakly, and a water 4 kJ/mol (16%) too strongly, which by itself makes the side with HF too high.", "smiles": "F + [SiH3][GeH]([GeH3])[GeH3] >> [F][Ge]([SiH3])([GeH3])[GeH3] + [H][H]", "free_energy_at_25_C_kJ_per_mol": {"ωB97M-V": -20.9, "PBE0-D3(BJ)": -12.4, "r²SCAN-D4": -26.2, "LC-ωPBE-D3(BJ)": -14.7, "CCSD(T)": -12.0, "ωB97M-V in C-PCM": -19.5}, "energy_without_thermal_terms_by_ωB97M-V_kJ_per_mol": -15.4}, "starts_in_the_search": 10142, "series": ["Ge–H, with SiH₃ or GeH₃ on the centre, in which what changes is the number of GeH₃ groups on the centre", "Ge(GeH₃)₂(SiH₃)–H with each etchant"], "structures_ang": {"the separate cluster": ["Si -0.802 1.005 1.896", "Ge -0.627 -0.116 -0.207", "Ge 0.534 1.290 -1.828", "Ge 0.560 -2.231 0.048", "H -1.515 0.162 2.893", "H -1.540 2.289 1.757", "H 0.556 1.301 2.423", "H -2.052 -0.408 -0.736", "H 0.637 0.581 -3.195", "H 1.963 1.597 -1.334", "H -0.204 2.631 -2.033", "H -0.168 -3.163 1.040", "H 0.675 -2.961 -1.307", "H 1.985 -1.978 0.582"], "the reactants' complex": ["Si 1.027 3.404 0.458", "Ge 0.271 1.222 -0.155", "Ge 1.026 0.685 -2.411", "Ge -2.165 1.115 -0.048", "H 0.862 0.194 0.834", "F 1.571 -2.690 -0.535", "O 1.296 -2.297 2.222", "O -0.808 -2.429 -0.840", "O -1.425 -2.148 1.752", "H 2.512 3.489 0.419", "H 0.578 3.765 1.830", "H 0.479 4.409 -0.490", "H 0.250 -0.521 -2.981", "H 0.787 1.889 -3.347", "H 2.532 0.349 -2.434", "H -2.641 0.825 1.393", "H -2.706 -0.002 -0.965", "H -2.786 2.452 -0.503", "H 0.567 -2.564 -0.705", "H 1.536 -2.425 1.281", "H 1.642 -1.419 2.442", "H -1.009 -1.617 -1.334", "H -1.146 -2.272 0.088", "H -1.769 -1.272 1.986", "H -0.479 -2.143 2.040"], "saddle 1": ["Si 0.266 -0.731 -3.309", "Ge 0.008 -0.237 -0.987", "Ge -1.377 -1.661 0.422", "Ge 0.785 1.903 -0.116", "H 1.523 -1.090 -0.588", "F -1.793 0.725 -1.598", "O 2.344 -1.191 1.489", "O 0.620 -0.144 3.131", "O -2.992 2.185 0.218", "H 0.307 0.535 -4.087", "H 1.510 -1.495 -3.591", "H -0.894 -1.533 -3.780", "H -0.548 -2.738 1.153", "H -2.105 -0.805 1.479", "H -2.445 -2.367 -0.441", "H 0.523 3.023 -1.143", "H 2.292 1.874 0.215", "H 0.017 2.259 1.178", "H 0.227 0.661 2.754", "H 1.883 -1.121 0.372", "H 1.668 -0.768 2.122", "H -0.131 -0.747 3.258", "H -2.535 1.630 -0.469", "H -2.281 2.448 0.821", "H 3.131 -0.618 1.497"], "the products' complex": ["Si -2.255 0.447 -2.282", "Ge -0.559 0.871 -0.633", "Ge 1.756 0.589 -1.377", "Ge -0.922 2.804 0.824", "H -3.066 -2.563 -0.389", "F -0.819 -0.554 0.543", "O 0.707 -2.928 0.212", "O 2.814 -1.682 1.626", "O 0.824 -0.125 2.756", "H -1.960 -0.813 -3.006", "H -2.253 1.584 -3.239", "H -3.581 0.351 -1.624", "H 2.712 0.792 -0.188", "H 1.960 -0.811 -1.980", "H 2.039 1.660 -2.448", "H 0.191 2.855 1.887", "H -2.294 2.691 1.514", "H -0.875 4.084 -0.032", "H -2.597 -2.858 -0.911", "H 0.081 -2.182 0.236", "H 1.499 -2.570 0.671", "H 2.184 -1.065 2.069", "H 3.280 -1.129 0.980", "H 0.975 0.833 2.732", "H 0.159 -0.280 2.057"]}, "run_times": ["search by a learned potential (OrbMol-v2) plus a model of solvation (25 atoms): 956 s on 32 vCPUs (AMD EPYC).", "convergence of saddles, with the descents to their ends, by B3LYP-D4 in C-PCM water, in PySCF (25 atoms): 818 s on 8 vCPUs (AMD EPYC).", "relaxation of the lowest candidates by B3LYP-D4 in C-PCM water, in PySCF, 3 runs (14 to 25 atoms): 79 to 544 s each on 8 vCPUs (AMD EPYC).", "vibrations by B3LYP-D4 in C-PCM water, in PySCF, 5 runs (14 to 25 atoms): 206 to 942 s each on 16 vCPUs (AMD EPYC, Intel Xeon).", "search by a learned potential (OrbMol-v2) plus a model of solvation, 3 runs (11 to 14 atoms): 20 to 238 s each on 16 vCPUs (AMD EPYC).", "relaxation of the lowest candidates by B3LYP-D4 in C-PCM water, in PySCF, 4 runs (2 to 14 atoms): 12 to 117 s each on 4 vCPUs (AMD EPYC).", "vibrations by B3LYP-D4 in C-PCM water, in PySCF, 3 runs (2 to 11 atoms): 4 to 113 s each on 4 vCPUs (AMD EPYC).", "search by a learned potential (OrbMol-v2) plus a model of solvation, 2 runs (2 atoms): 11 to 13 s each on 4 vCPUs (AMD EPYC).", "def2-TZVPD single points in PySCF, in four functionals in SMD water, and in ωB97M-V also in C-PCM and a vacuum, 8 runs (2 to 25 atoms): 5 to 1,309 s each on 4 vCPUs (AMD EPYC, Intel Xeon)."]}